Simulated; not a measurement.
{"series": "A free film of polar orthorhombic (Pca2₁) HfO2 with (111) faces, at its crystal's own lattice, bare", "what_changes": "the thickness", "about": "These values are gathered from the members' own records, and the series may have further members that aren't given here. A pair of members is compared in the methods that have both. The methods disagree on it if two put it in opposite orders, each by more than any stated margin, and it's otherwise too close to tell if one is within that margin. Signs are counted likewise. A percentage is null where the mean size is within the margin. Agreement between methods doesn't show that they're right.", "quantities": [{"quantity": "the film's energy over the compound's usual crystal, in meV per cation", "methods_and_checks": ["Single points, in VASP unless another code is named, on r²SCAN+rVV10 structures that the learned potential PET-MAD searched, at 0 K with static nuclei. One-shot HSE06 is HSE06's energy and levels on r²SCAN+rVV10's orbitals, without self-consistency. r²SCAN+rVV10's bare surface energies, as means over Wulff shapes, against 17 measured on oxides, nearly all by calorimetry on powders: 28% off on average (our mark is 25%), and 7 are too large in size; the changes between them are 79% off (mark 50%), and 37 of 49 go the right way. This missed our marks. The measurements disagree too: monoclinic ZrO2 has 3.45 J/m² by its heat of solution (Radha et al., 2009), and 1.93 by that of adsorbing water (Drazin and Castro, 2015). r²SCAN+rVV10's shifts of the outer atoms, against 18 from diffraction on TiO2, Al2O3, MgO and ZnO: 64% off on average (our mark is 40%), and 12 are too large in size; 16 of 18 have the right sign. This missed our marks. A search with twice the effort, from another seed, found a lower form, by over 0.02 J/m², in 0 of 40 bare films that keep their phase. The largest gain was 0.00 J/m², or 0% of their mean surface energy. The records give the forms so found, but a film with no such start may have missed as much."], "members": [{"member": "2 layers", "note": "Its faces have over 11 μC/cm² of uncancelled charge. Its polar shift is only rough, and can be off by up to 40% of the crystal's. It's taken from its middle cations' bonded anions alone, as the film is too thin or too rearranged for their whole cages.", "r²SCAN+rVV10": 1168.6, "r²SCAN": 1016.8, "PBEsol": 959.7, "LDA": 1117.8, "one-shot HSE06": 933.4, "HSE06": 930.8}, {"member": "3 layers", "note": "Its faces have over 11 μC/cm² of uncancelled charge.", "r²SCAN+rVV10": 829.4, "r²SCAN": 728.6, "PBEsol": 688.7, "LDA": 790.7, "one-shot HSE06": 674.5, "HSE06": 672.8}, {"member": "4 layers", "note": "Its faces have over 11 μC/cm² of uncancelled charge.", "r²SCAN+rVV10": 648.6, "r²SCAN": 575.1, "PBEsol": 545.6, "LDA": 620.6, "one-shot HSE06": 536.1, "HSE06": 534.8}, {"member": "5 layers", "note": "Its faces have over 11 μC/cm² of uncancelled charge.", "r²SCAN+rVV10": 539.1, "r²SCAN": 482.7, "PBEsol": 458.7, "LDA": 516.4, "one-shot HSE06": 452.2}, {"member": "6 layers", "note": "Its faces have over 11 μC/cm² of uncancelled charge.", "r²SCAN+rVV10": 466.0, "r²SCAN": 420.9, "PBEsol": 400.8, "LDA": 447.8, "one-shot HSE06": 396.6}, {"member": "8 layers", "note": "Its faces have over 11 μC/cm² of uncancelled charge.", "r²SCAN+rVV10": 374.4, "r²SCAN": 343.8, "PBEsol": 328.4, "LDA": 361.5, "one-shot HSE06": 326.6}, {"member": "10 layers", "note": "Its faces have over 11 μC/cm² of uncancelled charge. A triplet of the film was tried, and didn't converge.", "r²SCAN+rVV10": 319.4, "r²SCAN": 297.5, "PBEsol": 285.0, "LDA": 309.8, "one-shot HSE06": 284.4}], "agreement": {"margin": 3.0, "all methods": {"on_each_member's_sign": {"agree": 7, "disagree": 0}, "on_each_pair's_order": {"agree": 21, "disagree": 0}}, "r²SCAN against r²SCAN+rVV10": {"on_each_member's_sign": {"agree": 7, "disagree": 0}, "on_each_pair's_order": {"agree": 21, "disagree": 0}, "mean_difference": -68.6, "mean_absolute_difference_as_percent_of_the_mean_size": 11.0, "mean_absolute_difference_in_changes_between_members_as_percent_of_their_mean_size": 15.3}, "PBEsol against r²SCAN+rVV10": {"on_each_member's_sign": {"agree": 7, "disagree": 0}, "on_each_pair's_order": {"agree": 21, "disagree": 0}, "mean_difference": -96.9, "mean_absolute_difference_as_percent_of_the_mean_size": 15.6, "mean_absolute_difference_in_changes_between_members_as_percent_of_their_mean_size": 20.6}, "LDA against r²SCAN+rVV10": {"on_each_member's_sign": {"agree": 7, "disagree": 0}, "on_each_pair's_order": {"agree": 21, "disagree": 0}, "mean_difference": -25.8, "mean_absolute_difference_as_percent_of_the_mean_size": 4.2, "mean_absolute_difference_in_changes_between_members_as_percent_of_their_mean_size": 5.1}, "one-shot HSE06 against r²SCAN+rVV10": {"on_each_member's_sign": {"agree": 7, "disagree": 0}, "on_each_pair's_order": {"agree": 21, "disagree": 0}, "mean_difference": -106.0, "mean_absolute_difference_as_percent_of_the_mean_size": 17.1, "mean_absolute_difference_in_changes_between_members_as_percent_of_their_mean_size": 23.6}, "HSE06 against r²SCAN+rVV10": {"on_each_member's_sign": {"agree": 3, "disagree": 0}, "on_each_pair's_order": {"agree": 3, "disagree": 0}, "mean_difference": -169.0, "mean_absolute_difference_as_percent_of_the_mean_size": 19.2, "mean_absolute_difference_in_changes_between_members_as_percent_of_their_mean_size": 23.8}}}, {"quantity": "the film's gap, in eV", "methods_and_checks": ["Single points, in VASP unless another code is named, on r²SCAN+rVV10 structures that the learned potential PET-MAD searched, at 0 K with static nuclei. One-shot HSE06 is HSE06's energy and levels on r²SCAN+rVV10's orbitals, without self-consistency. The crystals' ionisation energies in HSE06, one-shot or self-consistent, against 9 from photoemission on oxides and GaN: 7% off on average (our mark is 10%), and 3 are too large in size; the changes between them are 71% off (mark 50%), and 24 of 27 go the right way. This missed our marks. A search with twice the effort, from another seed, found a lower form, by over 0.02 J/m², in 0 of 40 bare films that keep their phase. The largest gain was 0.00 J/m², or 0% of their mean surface energy. The records give the forms so found, but a film with no such start may have missed as much. One-shot gaps are wider than self-consistent ones by 10% in TiO2, 32% in CeO2, and within 5% of them in our other compounds that had both."], "members": [{"member": "2 layers", "note": "Its faces have over 11 μC/cm² of uncancelled charge. Its polar shift is only rough, and can be off by up to 40% of the crystal's. It's taken from its middle cations' bonded anions alone, as the film is too thin or too rearranged for their whole cages.", "r²SCAN+rVV10": 4.3, "one-shot HSE06": 5.45, "HSE06": 5.27}, {"member": "3 layers", "note": "Its faces have over 11 μC/cm² of uncancelled charge.", "r²SCAN+rVV10": 3.84, "one-shot HSE06": 5.01, "HSE06": 4.82}, {"member": "4 layers", "note": "Its faces have over 11 μC/cm² of uncancelled charge.", "r²SCAN+rVV10": 3.29, "one-shot HSE06": 4.46, "HSE06": 4.23}, {"member": "5 layers", "note": "Its faces have over 11 μC/cm² of uncancelled charge.", "r²SCAN+rVV10": 2.82, "one-shot HSE06": 3.99}, {"member": "6 layers", "note": "Its faces have over 11 μC/cm² of uncancelled charge.", "r²SCAN+rVV10": 2.34, "one-shot HSE06": 3.51}, {"member": "8 layers", "note": "Its faces have over 11 μC/cm² of uncancelled charge.", "r²SCAN+rVV10": 1.38, "one-shot HSE06": 2.55}, {"member": "10 layers", "note": "Its faces have over 11 μC/cm² of uncancelled charge. A triplet of the film was tried, and didn't converge.", "r²SCAN+rVV10": 0.39, "one-shot HSE06": 1.56}], "agreement": {"margin": 0.05, "all methods": {"on_each_member's_sign": {"agree": 7, "disagree": 0}, "on_each_pair's_order": {"agree": 21, "disagree": 0}}, "one-shot HSE06 against r²SCAN+rVV10": {"on_each_member's_sign": {"agree": 7, "disagree": 0}, "on_each_pair's_order": {"agree": 21, "disagree": 0}, "mean_difference": 1.17, "mean_absolute_difference_as_percent_of_the_mean_size": 44.5, "mean_absolute_difference_in_changes_between_members_as_percent_of_their_mean_size": 0.3}, "HSE06 against r²SCAN+rVV10": {"on_each_member's_sign": {"agree": 3, "disagree": 0}, "on_each_pair's_order": {"agree": 3, "disagree": 0}, "mean_difference": 0.963, "mean_absolute_difference_as_percent_of_the_mean_size": 25.3, "mean_absolute_difference_in_changes_between_members_as_percent_of_their_mean_size": 4.0}}}, {"quantity": "the vacuum's level beside the polarisation's negative face, over that beside its positive one, in eV", "methods_and_checks": ["Single points, in VASP unless another code is named, on r²SCAN+rVV10 structures that the learned potential PET-MAD searched, at 0 K with static nuclei. One-shot HSE06 is HSE06's energy and levels on r²SCAN+rVV10's orbitals, without self-consistency. It hasn't been checked against measurements. A search with twice the effort, from another seed, found a lower form, by over 0.02 J/m², in 0 of 40 bare films that keep their phase. The largest gain was 0.00 J/m², or 0% of their mean surface energy. The records give the forms so found, but a film with no such start may have missed as much."], "members": [{"member": "2 layers", "note": "Its faces have over 11 μC/cm² of uncancelled charge. Its polar shift is only rough, and can be off by up to 40% of the crystal's. It's taken from its middle cations' bonded anions alone, as the film is too thin or too rearranged for their whole cages.", "r²SCAN+rVV10": 0.82, "r²SCAN": 0.83, "PBEsol": 0.76, "LDA": 0.76}, {"member": "3 layers", "note": "Its faces have over 11 μC/cm² of uncancelled charge.", "r²SCAN+rVV10": 1.19, "r²SCAN": 1.19, "PBEsol": 1.08, "LDA": 1.08}, {"member": "4 layers", "note": "Its faces have over 11 μC/cm² of uncancelled charge.", "r²SCAN+rVV10": 1.76, "r²SCAN": 1.77, "PBEsol": 1.61, "LDA": 1.6}, {"member": "5 layers", "note": "Its faces have over 11 μC/cm² of uncancelled charge.", "r²SCAN+rVV10": 2.23, "r²SCAN": 2.24, "PBEsol": 2.02, "LDA": 2.02}, {"member": "6 layers", "note": "Its faces have over 11 μC/cm² of uncancelled charge.", "r²SCAN+rVV10": 2.71, "r²SCAN": 2.72, "PBEsol": 2.47, "LDA": 2.46}, {"member": "8 layers", "note": "Its faces have over 11 μC/cm² of uncancelled charge.", "r²SCAN+rVV10": 3.68, "r²SCAN": 3.68, "PBEsol": 3.34, "LDA": 3.32}, {"member": "10 layers", "note": "Its faces have over 11 μC/cm² of uncancelled charge. A triplet of the film was tried, and didn't converge.", "r²SCAN+rVV10": 4.67, "r²SCAN": 4.67, "PBEsol": 4.23, "LDA": 4.21}], "agreement": {"margin": 0.05, "all methods": {"on_each_member's_sign": {"agree": 7, "disagree": 0}, "on_each_pair's_order": {"agree": 21, "disagree": 0}}, "r²SCAN against r²SCAN+rVV10": {"on_each_member's_sign": {"agree": 7, "disagree": 0}, "on_each_pair's_order": {"agree": 21, "disagree": 0}, "mean_difference": 0.00571, "mean_absolute_difference_as_percent_of_the_mean_size": 0.2, "mean_absolute_difference_in_changes_between_members_as_percent_of_their_mean_size": 0.3}, "PBEsol against r²SCAN+rVV10": {"on_each_member's_sign": {"agree": 7, "disagree": 0}, "on_each_pair's_order": {"agree": 21, "disagree": 0}, "mean_difference": -0.221, "mean_absolute_difference_as_percent_of_the_mean_size": 9.1, "mean_absolute_difference_in_changes_between_members_as_percent_of_their_mean_size": 9.7}, "LDA against r²SCAN+rVV10": {"on_each_member's_sign": {"agree": 7, "disagree": 0}, "on_each_pair's_order": {"agree": 21, "disagree": 0}, "mean_difference": -0.23, "mean_absolute_difference_as_percent_of_the_mean_size": 9.4, "mean_absolute_difference_in_changes_between_members_as_percent_of_their_mean_size": 10.2}}}, {"quantity": "the polar shift in the film's middle, as a percentage of the crystal's", "methods_and_checks": ["Single points, in VASP unless another code is named, on r²SCAN+rVV10 structures that the learned potential PET-MAD searched, at 0 K with static nuclei. One-shot HSE06 is HSE06's energy and levels on r²SCAN+rVV10's orbitals, without self-consistency. It hasn't been checked against measurements. A search with twice the effort, from another seed, found a lower form, by over 0.02 J/m², in 0 of 40 bare films that keep their phase. The largest gain was 0.00 J/m², or 0% of their mean surface energy. The records give the forms so found, but a film with no such start may have missed as much."], "members": [{"member": "2 layers", "note": "Its faces have over 11 μC/cm² of uncancelled charge. Its polar shift is only rough, and can be off by up to 40% of the crystal's. It's taken from its middle cations' bonded anions alone, as the film is too thin or too rearranged for their whole cages."}, {"member": "3 layers", "note": "Its faces have over 11 μC/cm² of uncancelled charge.", "r²SCAN+rVV10": 76.0}, {"member": "4 layers", "note": "Its faces have over 11 μC/cm² of uncancelled charge.", "r²SCAN+rVV10": 75.0}, {"member": "5 layers", "note": "Its faces have over 11 μC/cm² of uncancelled charge.", "r²SCAN+rVV10": 75.0}, {"member": "6 layers", "note": "Its faces have over 11 μC/cm² of uncancelled charge.", "r²SCAN+rVV10": 74.0}, {"member": "8 layers", "note": "Its faces have over 11 μC/cm² of uncancelled charge.", "r²SCAN+rVV10": 74.0}, {"member": "10 layers", "note": "Its faces have over 11 μC/cm² of uncancelled charge. A triplet of the film was tried, and didn't converge.", "r²SCAN+rVV10": 74.0}]}]}